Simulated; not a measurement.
{"step": "Al(CH3)Br* → AlBr* + CH3*", "face": "Mo(321)", "about": "Part of a network of reactions for the thermal atomic layer deposition of Mo on itself. The slab was cut from the crystal at rev-vdW-DF2's lattice (a = 3.149 Å), and is 8.2 Å thick, with its lowest 45% of atoms held. It has narrow (110) terraces, between close-packed steps. In rev-vdW-DF2's tests of this slab with Cl, CO and an adatom, a finer k-mesh than the energies' moved an energy of adsorption by up to 0.02 eV (0.9%), a wider cell (where the site was the same) by 0.010 eV (0.5%), and more held layers by 0.007 eV (0.4%), where the percentages are of those energies' mean size.", "method": "Plane-wave PAW DFT in our DFT code. rev-vdW-DF2 made the structures and vibrations, from starts that learned potentials proposed, and r²SCAN+rVV10, optB88-vdW and RPBE are single points on those structures. optB88-vdW is close kin to rev-vdW-DF2, so their agreement shows little, and RPBE has no dispersion, so it binds large fragments too weakly. A star marks what is adsorbed. Each fragment is alone in its cell on a clean face, where a film that grows is crowded and rough. Energies are electronic, with no zero-point energy unless they say so. The slab is Mo66, with its lowest 30 atoms held, in a cell of 1.11 nm² by 25 Å, with a dipole correction. Its k-mesh is 2×2 shifted for structures and 3×3 for energies, which are extrapolated from a Gaussian smearing of 0.2 eV. Each energy had a search for lower electronic states. rev-vdW-DF2's also tested for a magnet, and the other methods have spin only where it found one. Wavenumbers are with the slab held still, so by the reduced mass the stretch of a bond to one of its atoms is too low, by up to about half where that atom is much the lighter. Reactants and products are each at their lowest found, and apart, from runs that aren't among those timed here. Atoms count as bonded within 1.22 times the sum of their covalent radii plus 0.1 Å, and hollows of different stacking aren't told apart.", "search": "The learned potential PET-MAD began 18 scans and 40 guesses with the bonds half made, and refined the lowest, which it also tried at 24 other places. Another learned potential climbed from 32 copies of the lowest tops. DFT tried 3 of the lowest paths, and a lower one may exist. Moves between sites and conformers are taken to be faster than the step. One calculator jumped between all these structures, which is the likely cause of any warning on its trajectory's energy.", "known_errors": ["Against 15 barriers of small molecules on Ru, Rh, Ir and NiAl, derived from measurements (three are those of functionals that match molecular beams, one of them RPBE), the mean absolute error was 0.41 eV (46% of the mean size) in rev-vdW-DF2, 0.50 (55%) in r²SCAN+rVV10, 0.35 (39%) in optB88-vdW and 0.16 (18%) in RPBE. On average rev-vdW-DF2 put the 7 from the gas 0.56 eV (77%) too low, the 5 splittings on the surface 0.29 eV (31%) too low and the 3 recombinations 0.28 eV (22%) too high. In rev-vdW-DF2, 29 differences between them of over 0.2 eV (0.87 on average) were 58% off, and 86% had the right sign. So rev-vdW-DF2 missed our pass mark (0.2 eV and 25%, with differences under 50% off and 85% right in sign). RPBE met it. Trends between faces are barely tested. No measured case had a halogen, a precursor or a large ligand, or was on Mo or a silicide.", "In all 26 whole reactions that were checked against tabulated enthalpies (of metal halides, carbonyls and RuO₄), all four methods put the way from the gaseous precursor to the film too far uphill, by a mean 1.6 to 1.9 eV a molecule (47% to 57% of the mean size). Their spread doesn't show this error, and how it's shared among the steps is unknown.", "A random 162 steps were searched again on PET-MAD alone, about three times as hard and from another seed. In rev-vdW-DF2 its top was over 0.1 eV lower (about 14% of a typical barrier) in 24, and that much higher in 11. Only 10 of the lower ones were converged saddles that lead to the products, and those were at most 0.5 eV lower.", "As a test of the program alone, VASP made r²SCAN+rVV10 single points on the same structures for 1099 steps of smaller fragments without spin. Its barriers differed from our DFT code's by a mean 0.004 eV (0.6% of their mean size), and by at most 0.03."], "outcome": "The top is a saddle that was converged on DFT's forces, with a negative curvature along its mode. DFT relaxations from its two sides gave the structures before and after it. Those could stop at 0.05 eV/Å, so either may be a shelf and no true minimum.", "top_above_the_reactants_eV": {"rev-vdW-DF2": 0.06, "r²SCAN+rVV10": 0.1, "optB88-vdW": 0.06, "RPBE": 0.05, "range": "0.05 eV, of values near zero (0.04 eV without RPBE)"}, "reaction_energy_eV": {"rev-vdW-DF2": -0.9, "r²SCAN+rVV10": -0.94, "optB88-vdW": -0.9, "RPBE": -0.94, "range": "0.04 eV, 4% of their mean size (0.04 eV without RPBE)", "signs": "agree"}, "rates": {"about": "By transition-state theory, at kT/h over the highest in free energy of the top and the two sides, with no tunnelling, diffusion or count of equivalent paths. Where two fragments meet, a constant is per site, and is to be multiplied by both coverages. The adsorbate's atoms vibrate harmonically on a rigid slab, with imaginary modes and those under 50 cm⁻¹ raised to that, which understates the entropy of what is loosely bound.", "°C": [200, 300, 400], "forward": {"rev-vdW-DF2_zero_point_change_to_the_top_eV": -0.01, "rev-vdW-DF2_prefactor_over_the_top_at_300_°C_per_s": "5.2e+12", "log10_rate_constant_per_s": {"rev-vdW-DF2": [12.2, 12.3, 12.4], "r²SCAN+rVV10": [11.8, 11.9, 12.1], "optB88-vdW": [12.1, 12.2, 12.3], "RPBE": [12.3, 12.4, 12.5], "range": [0.5, 0.5, 0.4], "range_without_RPBE": [0.4, 0.4, 0.3]}}, "backward": {"rev-vdW-DF2_zero_point_change_to_the_top_eV": -0.01, "rev-vdW-DF2_prefactor_over_the_top_at_300_°C_per_s": "4.9e+12", "log10_rate_constant_per_s": {"rev-vdW-DF2": [2.5, 4.3, 5.6], "r²SCAN+rVV10": [1.7, 3.6, 5.0], "optB88-vdW": [2.5, 4.3, 5.5], "RPBE": [2.3, 4.1, 5.4], "range": [0.8, 0.7, 0.6], "range_without_RPBE": [0.8, 0.7, 0.6]}}}, "in_rev-vdW-DF2": {"apart": {"Al(CH3)Br*": "Al to 6 Mo; Br to 1 Mo; C to 2 Mo", "AlBr*": "Al to 6 Mo; Br to 2 Mo", "CH3*": "C to 2 Mo"}, "along_the_path": {"before": {"eV_against_the_top_on_the_structures_mesh": -0.05, "parting_Al1–C3_Å": 2.21, "bonded": "Al to 6 Mo; Br to 1 Mo; C to 2 Mo"}, "top": {"eV_against_the_top_on_the_structures_mesh": 0.0, "parting_Al1–C3_Å": 2.7, "bonded": "Al to 6 Mo; Br to 1 Mo; C to 2 Mo"}, "after": {"eV_against_the_top_on_the_structures_mesh": -1.15, "parting_Al1–C3_Å": 3.83, "bonded": "Al to 6 Mo; Br to 2 Mo; C to 3 Mo"}}, "at_the_top": {"bonds_to_the_slab_Å": {"Al1–Mo(s)": [2.54, 2.65, 2.67, 2.82, 3.08, 3.2], "Br2–Mo(s)": [2.92], "C3–Mo(s)": [2.37, 2.38]}, "own_bonds_Å": {"Al1–Br2": 2.44, "C3–H4": 1.1, "C3–H5": 1.13, "C3–H6": 1.11}, "bader_charge_e": -0.14, "bader_charges_e": {"Al1": 1.09, "Br2": -0.71, "C3": -0.54, "H4": -0.0, "H5": -0.0, "H6": 0.03}, "work_function_eV": {"clean": 4.45, "with_it": 4.21}, "d_band_centre_of_the_bonded_atoms_when_clean_eV": -0.2, "largest_move_of_a_slab_atom_Å": 0.13, "wavenumbers_cm-1": "86i 33 38 109 141 153 241 255 351 360 458 613 1189 1310 1364 2710 2865 2942", "structure_Å": "Al1 0.00 0.00 0.78; Br2 1.64 1.14 2.18; C3 -1.99 -1.32 2.04; H4 -1.48 -0.68 2.78; H5 -3.09 -1.14 2.21; H6 -1.84 -2.37 2.37; Mo(s) -1.05 0.39 -1.50; Mo(s) 1.00 -1.50 -1.39; Mo(s) -0.09 2.81 -0.75; Mo(s) 2.01 0.94 -0.71; Mo(s) -1.07 -2.32 0.08; Mo(s) -2.98 -0.38 0.10"}}, "notes": ["Past the top further bonds part, to give Al* + CH3* + Br*, so the path doesn't end at the equation's products, and any backward rate follows only from detailed balance."], "run_times": ["a search for a fragment's poses with the learned potential PET-MAD (72 atoms): 352 s on 16 vCPUs (AMD EPYC).", "a search for a step's saddles with the learned potential PET-MAD (72 atoms): 1,197 s on 16 vCPUs (AMD EPYC).", "rev-vdW-DF2 search for a saddle and its ends in our DFT code, with the learned potential PET-MAD choosing the steps, 2 runs (72 atoms): 885 to 1,350 s each on 16 vCPUs (AMD EPYC, Intel Xeon).", "rev-vdW-DF2 relaxation of a slab in our DFT code (66 atoms): 29 s on 16 vCPUs (AMD EPYC).", "rev-vdW-DF2 single point on a slab in our DFT code, with a search for lower electronic states, 3 runs (66 to 72 atoms): 16 to 438 s each on 16 vCPUs (AMD EPYC, Intel Xeon).", "r²SCAN+rVV10 single point on a slab in our DFT code, with a search for lower electronic states, 2 runs (66 to 72 atoms): 117 to 409 s each on 16 vCPUs (AMD EPYC, Intel Xeon).", "optB88-vdW single point on a slab in our DFT code, with a search for lower electronic states, 2 runs (66 to 72 atoms): 36 to 455 s each on 16 vCPUs (AMD EPYC, Intel Xeon).", "RPBE single point on a slab in our DFT code, with a search for lower electronic states, 2 runs (66 to 72 atoms): 34 to 60 s each on 16 vCPUs (AMD EPYC).", "searches for saddles and their ends with a learned potential, and not DFT (72 atoms): 39 s on one shared H100.", "rev-vdW-DF2 force constants of an adsorbate by finite differences in our DFT code (72 atoms): 945 s on 16 vCPUs (Intel Xeon)."]}